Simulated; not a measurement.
{"formula": "LiTl2Cl3", "space_group": "Pnma", "property": "relaxed structure and formation energy", "method": {"name": "r²SCAN+rVV10", "program": "our DFT code"}, "notes": ["A learned potential took the relaxation's first steps, and DFT finished it. No distortion of lower symmetry was looked for, except any that an order of spins or orbitals brings, so the crystal may be unstable against one.", "The values with spin–orbit coupling rest on a further run, with no atom moved. All the others leave it out. In our tests on six compounds, our DFT code and VASP differed by 0.01 eV per atom on average in the coupling's effect on the formation energy.", "The hull is built from a list of measured and predicted phases of these elements, in the same method. Most of those were relaxed by a learned potential and then loosely by DFT, which in a few left the potential's cell as it was.", "Without spin–orbit coupling, which lowers free atoms of Tl, Pb, Bi and Po, the cohesive energy is too high.", "A label such as Tl1 counts that element's sites, in the structure's order.", "The formation energy is relative to bcc Li, hcp Tl and Cl₂ molecules.", "Our list of phases has no other structure of this formula, so none was compared.", "Without spin–orbit coupling, the gap in r²SCAN+rVV10 of a halide of Tl or Pb is typically about 10% too narrow.", "With spin–orbit coupling a gap in r²SCAN+rVV10 is usually too narrow, so it needn't be nearer the real one than the gap without."], "structure": {"cell": {"a": 8.769, "b": 4.249, "c": 17.257}, "sites": [["Li", "4c", 0.1369, 0.25, 0.132], ["Tl", "4c", 0.0581, 0.25, 0.7074], ["Tl", "4c", 0.244, 0.25, 0.4538], ["Cl", "4c", 0.2024, 0.25, 0.2645], ["Cl", "4c", 0.3736, 0.25, 0.0675], ["Cl", "4c", 0.4786, 0.25, 0.6032]], "relaxed_in": "r²SCAN+rVV10", "before_relaxation": {"source": "a calculated one from the Alexandria database", "space_group": "Pnma", "cell": {"a": 9.106, "b": 4.326, "c": 17.68}, "sites": [["Li", "4c", 0.1327, 0.25, 0.1319], ["Tl", "4c", 0.0746, 0.25, 0.7152], ["Tl", "4c", 0.2416, 0.25, 0.4583], ["Cl", "4c", 0.1813, 0.25, 0.2647], ["Cl", "4c", 0.366, 0.25, 0.0705], ["Cl", "4c", 0.4806, 0.25, 0.6015]]}}, "values": {"formation_energy_eV_per_atom": -1.494, "energy_above_hull_meV_per_atom": 24, "cohesive_energy_eV_per_atom": 3.2, "band_gap_eV": 3.29, "gap_is_direct": true, "least_direct_gap_eV": 3.29, "density_g_per_cm3": 5.39, "volume_Å3_per_atom": 26.79, "magnetic_order": "none", "formation_energy_with_spin_orbit_eV_per_atom": -1.434, "band_gap_with_spin_orbit_eV": 3.02, "least_direct_gap_with_spin_orbit_eV": 3.02, "dimensions_of_bonding": 3, "is_polar": false, "nearest_neighbours_Å": {"Li–Cl": 2.35, "Tl–Cl": 3.07}, "neighbours": {"Li": "4 Cl (1 at 2.35, 1 at 2.36 and 2 at 2.41 Å) [LiCl₄ tetrahedron, angles 104 to 124°]", "Tl1": "7 Cl at 3.15 to 3.34 Å", "Tl2": "7 Cl at 3.07 to 3.38 Å", "Cl1": "1 Li at 2.36 Å and 5 Tl (2 at 3.15, 2 at 3.16 and 1 at 3.29 Å)", "Cl2": "1 Li at 2.35 Å and 5 Tl (2 at 3.07 and 3 at 3.27 Å)", "Cl3": "2 Li at 2.41 Å (124° apart) and 4 Tl (1 at 3.30, 1 at 3.34 and 2 at 3.38 Å)"}, "shortest_distances_of_other_pairs_Å": {"Li–Tl": 3.65}, "lowest_mixture_of_other_formulas": [{"formula": "TlCl", "space_group": "Pm-3m", "share_of_atoms": 0.667, "formation_energy_eV_per_atom": -1.214, "structure_is_from": "the Materials Project"}, {"formula": "LiCl", "space_group": "Fm-3m", "share_of_atoms": 0.333, "formation_energy_eV_per_atom": -2.126, "structure_is_from": "the Materials Project"}], "energy_above_that_mixture_meV_per_atom": 24}, "notes_on_the_results": {"notes": ["Through its 4 Cl, Li shares edges with 7 Tl, and corners with 2 Li (Li–Cl–Li 124°) and 4 Tl. Through its 7 Cl, Tl1 shares faces with 2 Tl, edges with 4 Li and 7 Tl, and corners with 7 Tl. Through its 7 Cl, Tl2 shares edges with 3 Li and 11 Tl, and corners with 4 Li and 3 Tl.", "No moments survive from a start with parallel spins.", "The band gap is direct, at Γ."], "on_the_method": {"known_error": "On compounds with a large volume per atom in our tests, it missed measured formation enthalpies by 0.06 eV per atom and volumes by 1.7% on average. Its competing phases and elements may have used any of our builds. Put on one zero, their energies agreed within 0.13 meV per atom in nine of ten, but about one magnetic run in fifty ended in another state."}}, "run_times": {"relaxation_and_ground_state": ["The learned potential PET-MAD, first guess at the structure, which DFT may not use (24 atoms): 16 s on 4 vCPUs (Intel Xeon).", "Our DFT code, r²SCAN+rVV10 single point (24 atoms, 16 k-points, spin-polarised): 9 s on 16 vCPUs (Intel Xeon).", "Our DFT code, r²SCAN+rVV10 single point (24 atoms, 12 k-points): 15 s on 4 vCPUs (Intel Xeon).", "Our DFT code, r²SCAN+rVV10 relaxation, 2 runs (24 atoms): 14 s (72 k-points, 2 steps) and 21 s (16 k-points, 10 steps) on 16 vCPUs (Intel Xeon).", "Our DFT code, r²SCAN+rVV10 single point with band energies, 2 runs (24 atoms, 16 k-points): 7 s (bands at 19 k-points) and 10 s (bands at 32 k-points) on 16 vCPUs.", "Our DFT code, r²SCAN+rVV10+SOC single point with band energies, 2 runs (24 atoms, 12 k-points): 25 s (with a search for the band edges over many further k-points) and 26 s (bands at 11 k-points) on 16 vCPUs (Intel Xeon).", "Together these used 32 vCPU-minutes."]}}